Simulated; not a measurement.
{"material": "amorphous SiO₂/largely crystalline HfO₂ with an oxide layer of 50% Al and 50% Hg", "family": "dipole layers between amorphous silica and largely crystalline hafnia", "design": {"dopant": "Hg", "codopant": "Al", "share": 50}, "added_cations_1e14_per_cm2": {"Al": 3.63, "Hg": 3.63}, "method": "Learned potentials made this structure. NEP89 quenched the two films, and PET-MAD relaxed them, and then, with every mass set to 25 u, melted the middle of the stack at 5000 K, held it at 3200 K for 4.5 ps, cooled it to 1400 K in 9 ps and then to 100 K, and relaxed it. r²SCAN at 500 eV (PAW, Γ point, dipole correction) then relaxed it for up to 12 steps, towards 0.12 eV/Å. Atoms tagged 0 stayed where the potentials put them, and those tagged 2 moved as one body. The undoped stacks' and crystalline oxides' values were calculated beforehand in the DFT code, with the same PAW files. A threshold shift is the vacuum step of a blank, which is the same stack with a layer of HfO₂, less this stack's.", "check_against_measurements": "This method missed its check: for six elements, differences between mean shifts were 0.32 V off, where 0.25 was allowed and predicting no change gives 0.44. That supports a large change's direction, and not its size. The other quantities are unchecked. Measured with Al alone, in other stacks: +40 mV for each 10¹⁴/cm² (Suarez-Segovia et al., IEEE Electron Device Letters), and +0.12 V for 0.56 nm of its oxide (Zheng et al., IEEE Transactions on Electron Devices, 2022). No measured shift was compared for Hg.", "limits": "There is no silicon channel, gate metal or fixed charge, and the layer was put at the interface by hand. The potentials have no explicit long-range electrostatics. PET-MAD's energies favour large dipoles more than r²SCAN's do, so it probably exaggerates differences between layers. The slab's free faces can set its gap. The melt's height is fixed by an assumed volume for each oxide, which the added thickness mostly repeats.", "note": "This is one small glass. Its step scatters from glass to glass by 0.6 to 1.2 V, depending on the layer, so only the mean of many is a prediction. A state's shares are as the DFT code divides it among the atoms, and another division would give other shares.", "zero_of_the_shifts": "The blank only adds HfO₂ to HfO₂, which should shift nothing, yet its vacuum step lies 0.26 ± 0.05 V from that of the stack with no layer, for an unknown cause. So the zero of these shifts is unsure by about that much, and those from the blank were mostly more negative than the measured ones.", "threshold_shift_of_all_cells_V": {"mean": -0.323, "standard_error": 0.075, "cells": 103, "mean_from_the_stack_with_no_layer": -0.052}, "r2SCAN": {"vacuum_step_hafnia_less_silica_eV": 0.521, "slab_gap_eV": 1.429, "highest_filled_state_shares": {"Si": 0.0, "O": 0.95, "Hf": 0.05, "Al": 0.0, "Hg": 0.0}, "lowest_empty_state_shares": {"Si": 0.05, "O": 0.48, "Hf": 0.0, "Al": 0.0, "Hg": 0.46}, "threshold_shift_V": -1.917, "largest_force_left_eV_per_angstrom": 0.06, "dopants": {"Al": {"effective_coordination_number": 4.22, "oxygen_bond_angstrom": 1.799, "share_of_its_oxygens_on_Si": 0.15, "share_of_its_oxygens_on_Hf": 0.77}, "Hg": {"effective_coordination_number": 2.27, "oxygen_bond_angstrom": 2.065, "share_of_its_oxygens_on_Si": 0.33, "share_of_its_oxygens_on_Hf": 0.56}}, "Si_O_Si_bridges": 45, "oxygens_on_one_Si": 6, "O_O_bonds": 0}, "structure_from_the_learned_potentials": {"cell_angstrom": [10.5, 10.5, 29.0], "elements": "Si O O Si O O O O O O O O O O Si O O O O Si O Si O Si O O O Si O O Si O Si Si O O O O O Si O O Si Si Si Si Si O O O O O O Si Si O O O Si Si Si Si O O O O O O Si Si O O O O Hf O O Hf Hf O O Hf O O O O O Hf Hf O O Hf Hf O O Hf O O O O O Hf O O O Hf Hf Hf O O Hf O O O Hf O O O O O O O O Hf O Hf Hf Hf Hf O O O O O O O O Hf Hf Hf Hf O O O O O Al O Al O O Hg O O O Hg O Al O Hg Hg Al", "tags": "100111110011010010000000101011011001100100010100000110010011110011111001221221222221111112221121211121212221121212221122112211212111221212221111111111111111111111", "positions_angstrom": [[5.912, 5.633, 9.914], [6.033, 1.217, 6.434], [3.886, 8.082, 8.749], [3.781, 5.328, 12.003], [1.37, 0.55, 11.879], [0.265, 6.536, 11.865], [10.21, 0.512, 9.839], [6.359, 4.131, 10.312], [4.447, 2.524, 8.16], [1.002, 2.716, 5.397], [2.558, 2.484, 12.996], [7.293, 1.875, 10.955], [8.086, 0.843, 8.119], [1.328, 7.76, 9.773], [3.244, 1.565, 8.69], [6.092, 9.52, 7.966], [2.365, 4.998, 11.28], [9.304, 9.105, 8.168], [6.905, 5.936, 6.162], [1.547, 9.244, 6.0], [5.449, 5.414, 8.412], [9.769, 4.477, 8.629], [0.288, 3.91, 7.529], [2.596, 6.413, 6.123], [6.561, 10.375, 12.526], [10.462, 9.365, 5.721], [7.962, 9.908, 10.342], [6.982, 0.121, 7.136], [4.539, 4.254, 12.913], [4.668, 6.024, 10.863], [2.14, 1.703, 6.011], [8.51, 4.182, 11.663], [3.211, 8.002, 13.379], [4.805, 9.402, 8.937], [7.857, 9.764, 6.067], [8.737, 3.341, 9.217], [2.371, 8.346, 12.026], [8.753, 5.523, 7.939], [1.642, 5.239, 5.525], [2.72, 1.463, 11.799], [5.622, 3.816, 6.261], [9.032, 7.354, 6.104], [8.516, 5.862, 6.375], [7.716, 0.454, 11.576], [4.952, 2.414, 6.609], [10.426, 0.116, 11.416], [9.152, 8.893, 6.533], [4.192, 6.049, 6.104], [2.104, 0.169, 5.459], [2.278, 7.878, 5.418], [9.487, 4.816, 5.514], [2.849, 1.942, 10.228], [10.34, 8.986, 11.566], [5.515, 5.344, 6.776], [2.284, 7.912, 8.501], [5.194, 9.426, 10.509], [2.138, 6.531, 7.678], [2.01, 1.713, 7.648], [8.919, 10.361, 9.095], [1.02, 7.924, 11.326], [0.764, 4.931, 11.474], [7.746, 3.346, 10.488], [3.814, 0.082, 8.527], [1.738, 9.137, 7.604], [0.108, 4.898, 9.968], [9.168, 0.652, 12.302], [7.006, 6.816, 10.064], [4.023, 0.579, 12.137], [5.076, 9.882, 12.055], [0.465, 4.179, 5.939], [3.65, 2.209, 5.662], [4.642, 8.749, 13.132], [7.333, 10.219, 23.537], [2.085, 3.208, 23.554], [7.402, 8.621, 19.398], [2.085, 10.212, 23.542], [4.528, 6.705, 23.603], [2.188, 8.57, 19.539], [5.957, 3.208, 22.063], [9.772, 3.212, 23.6], [7.332, 3.215, 23.53], [0.712, 10.213, 22.07], [9.774, 6.715, 23.594], [3.753, 8.158, 18.383], [8.759, 5.698, 18.028], [6.663, 6.76, 19.856], [0.991, 1.281, 17.86], [4.2, 4.844, 14.886], [7.67, 1.582, 19.356], [2.084, 6.715, 23.553], [4.528, 3.203, 23.598], [0.714, 3.214, 22.079], [4.924, 3.035, 18.081], [1.252, 8.889, 17.736], [10.097, 4.963, 21.785], [2.662, 7.819, 16.618], [2.121, 8.46, 21.591], [0.75, 3.988, 17.584], [6.078, 10.093, 19.942], [2.33, 8.306, 14.649], [7.369, 8.462, 21.586], [1.779, 4.808, 19.289], [10.096, 8.464, 21.779], [2.511, 5.853, 17.571], [2.124, 4.965, 21.598], [8.627, 8.463, 23.168], [3.377, 1.455, 23.176], [4.732, 10.18, 18.243], [3.338, 3.521, 19.283], [7.371, 4.97, 21.582], [2.245, 1.577, 19.429], [4.528, 10.205, 23.601], [0.852, 10.219, 19.96], [9.774, 10.213, 23.594], [8.624, 1.463, 23.165], [7.368, 1.464, 21.579], [9.245, 3.532, 15.929], [3.71, 9.728, 16.407], [10.096, 1.466, 21.781], [4.841, 1.456, 21.779], [3.343, 10.288, 19.75], [6.464, 4.46, 17.713], [4.846, 4.959, 21.788], [3.376, 8.455, 23.176], [3.663, 1.431, 17.943], [7.488, 4.846, 19.474], [8.624, 4.963, 23.168], [10.137, 10.225, 18.326], [5.958, 10.209, 22.068], [4.33, 3.502, 16.245], [0.93, 3.13, 20.027], [1.198, 6.716, 19.92], [2.121, 1.468, 21.591], [4.844, 8.457, 21.785], [0.885, 2.086, 15.302], [7.334, 6.714, 23.547], [8.242, 6.727, 15.725], [0.715, 6.714, 22.076], [5.963, 6.709, 22.073], [3.38, 4.956, 23.181], [7.878, 4.798, 16.338], [6.114, 3.245, 19.926], [0.383, 3.993, 12.692], [8.665, 3.267, 19.477], [3.478, 6.401, 13.216], [6.158, 1.398, 18.007], [1.337, 3.229, 13.988], [4.287, 6.683, 15.727], [10.372, 2.491, 16.925], [6.36, 4.764, 14.911], [2.073, 4.58, 14.93], [8.726, 6.756, 11.047], [6.367, 8.985, 17.704], [0.491, 6.71, 16.276], [9.066, 1.322, 17.644], [7.372, 4.426, 13.257], [9.059, 8.454, 18.0], [1.316, 5.171, 16.434], [8.659, 10.297, 19.71], [2.413, 0.704, 15.755], [6.193, 7.538, 16.157], [9.452, 7.05, 17.037]]}, "structure_after_r2SCAN": {"cell_angstrom": [10.5, 10.5, 29.0], "elements": "Si O O Si O O O O O O O O O O Si O O O O Si O Si O Si O O O Si O O Si O Si Si O O O O O Si O O Si Si Si Si Si O O O O O O Si Si O O O Si Si Si Si O O O O O O Si Si O O O O Hf O O Hf Hf O O Hf O O O O O Hf Hf O O Hf Hf O O Hf O O O O O Hf O O O Hf Hf Hf O O Hf O O O Hf O O O O O O O O Hf O Hf Hf Hf Hf O O O O O O O O Hf Hf Hf Hf O O O O O Al O Al O O Hg O O O Hg O Al O Hg Hg Al", "tags": "100111110011010010000000101011011001100100010100000110010011110011111001221221222221111112221121211121212221121212221122112211212111221212221111111111111111111111", "positions_angstrom": [[5.927, 5.667, 9.913], [6.033, 1.217, 6.434], [3.886, 8.082, 8.749], [3.814, 5.42, 12.024], [1.374, 0.649, 11.885], [0.231, 6.605, 11.806], [10.222, 0.545, 9.816], [6.41, 4.189, 10.33], [4.447, 2.524, 8.16], [1.002, 2.716, 5.397], [2.598, 2.636, 12.916], [7.262, 1.868, 10.856], [8.086, 0.843, 8.119], [1.339, 7.803, 9.779], [3.244, 1.565, 8.69], [6.092, 9.52, 7.966], [2.392, 5.111, 11.274], [9.304, 9.105, 8.168], [6.905, 5.936, 6.162], [1.547, 9.244, 6.0], [5.449, 5.414, 8.412], [9.769, 4.477, 8.629], [0.288, 3.91, 7.529], [2.596, 6.413, 6.123], [6.576, 10.443, 12.508], [10.462, 9.365, 5.721], [7.99, 9.912, 10.344], [6.982, 0.121, 7.136], [4.629, 4.381, 12.927], [4.696, 6.086, 10.854], [2.14, 1.703, 6.011], [8.596, 4.092, 11.645], [3.254, 8.104, 13.386], [4.805, 9.402, 8.937], [7.857, 9.764, 6.067], [8.741, 3.336, 9.183], [2.363, 8.42, 12.046], [8.753, 5.523, 7.939], [1.642, 5.239, 5.525], [2.736, 1.546, 11.791], [5.622, 3.816, 6.261], [9.032, 7.354, 6.104], [8.516, 5.862, 6.375], [7.726, 0.493, 11.548], [4.952, 2.414, 6.609], [10.444, 0.195, 11.409], [9.152, 8.893, 6.533], [4.192, 6.049, 6.104], [2.104, 0.169, 5.459], [2.278, 7.878, 5.418], [9.487, 4.816, 5.514], [2.841, 1.974, 10.202], [10.355, 9.068, 11.555], [5.515, 5.344, 6.776], [2.284, 7.912, 8.501], [5.215, 9.473, 10.492], [2.138, 6.531, 7.678], [2.01, 1.713, 7.648], [8.932, 10.369, 9.095], [1.028, 7.999, 11.332], [0.794, 4.998, 11.473], [7.764, 3.346, 10.472], [3.814, 0.082, 8.527], [1.738, 9.137, 7.604], [0.128, 4.902, 9.96], [9.172, 0.742, 12.26], [7.034, 6.848, 10.019], [4.033, 0.646, 12.108], [5.095, 9.955, 12.035], [0.465, 4.179, 5.939], [3.65, 2.209, 5.662], [4.688, 8.8, 13.072], [7.646, 10.489, 23.545], [2.398, 3.478, 23.563], [7.695, 8.879, 19.412], [2.399, 10.482, 23.55], [4.842, 6.975, 23.612], [2.475, 8.838, 19.553], [6.271, 3.478, 22.071], [10.086, 3.482, 23.609], [7.646, 3.485, 23.539], [1.026, 10.483, 22.079], [10.088, 6.985, 23.602], [4.013, 8.388, 18.372], [9.022, 5.941, 18.022], [6.955, 7.024, 19.86], [1.265, 1.531, 17.875], [4.395, 5.044, 14.905], [7.947, 1.834, 19.373], [2.398, 6.985, 23.561], [4.842, 3.472, 23.606], [1.028, 3.484, 22.088], [5.21, 3.289, 18.099], [1.513, 9.13, 17.744], [10.411, 5.232, 21.793], [2.882, 8.05, 16.634], [2.434, 8.73, 21.599], [1.013, 4.216, 17.591], [6.38, 10.368, 19.936], [2.457, 8.518, 14.67], [7.683, 8.732, 21.594], [2.063, 5.066, 19.285], [10.409, 8.734, 21.787], [2.772, 6.087, 17.498], [2.438, 5.235, 21.606], [8.941, 8.733, 23.176], [3.69, 1.725, 23.184], [5.018, 10.446, 18.252], [3.629, 3.803, 19.276], [7.684, 5.24, 21.59], [2.522, 1.838, 19.437], [4.841, 10.475, 23.609], [1.149, 10.484, 19.962], [10.087, 10.483, 23.602], [8.937, 1.733, 23.173], [7.681, 1.733, 21.587], [9.509, 3.817, 15.924], [3.962, 9.972, 16.404], [10.41, 1.736, 21.789], [5.155, 1.726, 21.788], [3.642, 10.542, 19.744], [6.718, 4.73, 17.703], [5.16, 5.229, 21.796], [3.69, 8.725, 23.185], [3.943, 1.691, 17.954], [7.766, 5.103, 19.477], [8.938, 5.232, 23.176], [10.409, 10.477, 18.342], [6.272, 10.478, 22.076], [4.574, 3.736, 16.257], [1.23, 3.397, 20.025], [1.504, 6.981, 19.907], [2.434, 1.737, 21.599], [5.158, 8.726, 21.794], [1.079, 2.256, 15.325], [7.648, 6.984, 23.555], [8.442, 6.997, 15.756], [1.029, 6.983, 22.084], [6.277, 6.979, 22.082], [3.693, 5.226, 23.189], [8.119, 5.076, 16.326], [6.402, 3.504, 19.919], [0.441, 4.138, 12.751], [8.94, 3.521, 19.468], [3.482, 6.504, 13.206], [6.438, 1.654, 18.003], [1.473, 3.402, 14.021], [4.504, 6.932, 15.612], [10.612, 2.734, 16.947], [6.573, 4.981, 14.891], [2.253, 4.743, 14.926], [8.752, 6.777, 10.979], [6.656, 9.234, 17.711], [0.707, 6.938, 16.273], [9.33, 1.566, 17.638], [7.527, 4.476, 13.262], [9.336, 8.696, 18.032], [1.521, 5.396, 16.424], [8.953, 10.559, 19.724], [2.632, 0.918, 15.795], [6.322, 7.774, 16.254], [9.68, 7.304, 17.042]]}, "run_times": ["melt and quench of 2 cells with the learned potential PET-MAD, 64 runs (162 atoms): 2,296 to 6,358 s each on 4 vCPUs (AMD EPYC, Intel Xeon).", "r²SCAN relaxation, 126 runs (162 atoms): 115 to 1,462 s each on 16 vCPUs (AMD EPYC, Intel Xeon).", "HSE06 single point, 4 runs (162 atoms): 617 to 666 s each on 16 vCPUs (AMD EPYC)."]}